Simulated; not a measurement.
{"series": "A free film of anatase (I4₁/amd) TiO2 with (100) faces, 8 layers of cations thick, in a 2×1 cell, at its crystal's own lattice, with n × (H2O taken up) on each face of the cell", "what_changes": "the number n", "about": "These values are gathered from the members' own records, and the series may have further members that aren't given here. A pair of members is compared in the methods that have both. The methods disagree on it if two put it in opposite orders, each by more than any stated margin, and it's otherwise too close to tell if one is within that margin. Signs are counted likewise. A percentage is null where the mean size is within the margin. Agreement between methods doesn't show that they're right.", "quantities": [{"quantity": "the mean surface energy of its two faces, against free H2O at 0 K, in J/m²", "methods_and_checks": ["Single points, in VASP unless another code is named, on r²SCAN+rVV10 structures that the learned potential PET-MAD searched, at 0 K with static nuclei. One-shot HSE06 is HSE06's energy and levels on r²SCAN+rVV10's orbitals, without self-consistency. r²SCAN+rVV10's adsorption energies of water, with no vibrations, against 10 heats measured on oxides' powders: 39% off on average (our mark is 25%), and 10 are too large in size; the changes between them are 59% off (mark 50%), and 26 of 33 go the right way. This missed our marks. r²SCAN+rVV10's adsorption energies of water and ammonia, with no vibrations, against 6 from thermal desorption off single faces of TiO2 and MgO: 24% off on average (our mark is 25%), and 5 are too large in size; the changes between them are 40% off (mark 50%), and 6 of 6 go the right way. This met our marks. r²SCAN+rVV10's surface energies with water, against 7 measured on powders: 62% off on average (our mark is 25%), and 0 are too large in size; the changes between them are 92% off (mark 50%), and 13 of 17 go the right way. This missed our marks. A search with twice the effort, from another seed, found a lower form, by over 0.02 J/m², in 3 of 34 films with an ending or moved ions that keep their phase. The largest gain was 0.09 J/m², or 8% of their mean surface energy. The records give the forms so found, but a film with no such start may have missed as much."], "members": [{"member": "n = 2", "r²SCAN+rVV10": 0.513, "r²SCAN": 0.377, "PBEsol": 0.336, "LDA": 0.415, "one-shot HSE06": 0.329}, {"member": "n = 4", "r²SCAN+rVV10": -0.018, "r²SCAN": -0.087, "PBEsol": -0.139, "LDA": -0.251, "one-shot HSE06": -0.046}, {"member": "n = 7", "note": "Some of its molecules are on no cation, and its levels depend on how those are turned, so they aren't compared.", "r²SCAN+rVV10": -0.586, "r²SCAN": -0.571, "PBEsol": -0.688, "LDA": -1.046, "one-shot HSE06": -0.448}, {"member": "n = 10", "note": "Some of its molecules are on no cation, and its levels depend on how those are turned, so they aren't compared.", "r²SCAN+rVV10": -1.016, "r²SCAN": -0.935, "PBEsol": -1.079, "LDA": -1.638, "one-shot HSE06": -0.732}], "agreement": {"margin": 0.02, "all methods": {"on_each_member's_sign": {"agree": 3, "disagree": 0, "too_close_to_tell": 1}, "on_each_pair's_order": {"agree": 6, "disagree": 0}}, "r²SCAN against r²SCAN+rVV10": {"on_each_member's_sign": {"agree": 3, "disagree": 0, "too_close_to_tell": 1}, "on_each_pair's_order": {"agree": 6, "disagree": 0}, "mean_difference": -0.0273, "mean_absolute_difference_as_percent_of_the_mean_size": 14.1, "mean_absolute_difference_in_changes_between_members_as_percent_of_their_mean_size": 14.3}, "PBEsol against r²SCAN+rVV10": {"on_each_member's_sign": {"agree": 3, "disagree": 0, "too_close_to_tell": 1}, "on_each_pair's_order": {"agree": 6, "disagree": 0}, "mean_difference": -0.116, "mean_absolute_difference_as_percent_of_the_mean_size": 21.7, "mean_absolute_difference_in_changes_between_members_as_percent_of_their_mean_size": 7.0}, "LDA against r²SCAN+rVV10": {"on_each_member's_sign": {"agree": 3, "disagree": 0, "too_close_to_tell": 1}, "on_each_pair's_order": {"agree": 6, "disagree": 0}, "mean_difference": -0.353, "mean_absolute_difference_as_percent_of_the_mean_size": 66.2, "mean_absolute_difference_in_changes_between_members_as_percent_of_their_mean_size": 34.9}, "one-shot HSE06 against r²SCAN+rVV10": {"on_each_member's_sign": {"agree": 3, "disagree": 0, "too_close_to_tell": 1}, "on_each_pair's_order": {"agree": 6, "disagree": 0}, "mean_difference": 0.0525, "mean_absolute_difference_as_percent_of_the_mean_size": 29.7, "mean_absolute_difference_in_changes_between_members_as_percent_of_their_mean_size": 30.5}}}, {"quantity": "the film's energy over the compound's usual crystal, against free H2O at 0 K, in meV per cation", "methods_and_checks": ["Single points, in VASP unless another code is named, on r²SCAN+rVV10 structures that the learned potential PET-MAD searched, at 0 K with static nuclei. One-shot HSE06 is HSE06's energy and levels on r²SCAN+rVV10's orbitals, without self-consistency. r²SCAN+rVV10's adsorption energies of water, with no vibrations, against 10 heats measured on oxides' powders: 39% off on average (our mark is 25%), and 10 are too large in size; the changes between them are 59% off (mark 50%), and 26 of 33 go the right way. This missed our marks. r²SCAN+rVV10's adsorption energies of water and ammonia, with no vibrations, against 6 from thermal desorption off single faces of TiO2 and MgO: 24% off on average (our mark is 25%), and 5 are too large in size; the changes between them are 40% off (mark 50%), and 6 of 6 go the right way. This met our marks. r²SCAN+rVV10's surface energies with water, against 7 measured on powders: 62% off on average (our mark is 25%), and 0 are too large in size; the changes between them are 92% off (mark 50%), and 13 of 17 go the right way. This missed our marks. A search with twice the effort, from another seed, found a lower form, by over 0.02 J/m², in 3 of 34 films with an ending or moved ions that keep their phase. The largest gain was 0.09 J/m², or 8% of their mean surface energy. The records give the forms so found, but a film with no such start may have missed as much."], "members": [{"member": "n = 2", "r²SCAN+rVV10": 139.7, "r²SCAN": 63.2, "PBEsol": 30.8, "LDA": 80.8, "one-shot HSE06": 1.9}, {"member": "n = 4", "r²SCAN+rVV10": -9.5, "r²SCAN": -67.0, "PBEsol": -102.4, "LDA": -106.2, "one-shot HSE06": -103.4}, {"member": "n = 7", "note": "Some of its molecules are on no cation, and its levels depend on how those are turned, so they aren't compared.", "r²SCAN+rVV10": -168.8, "r²SCAN": -202.8, "PBEsol": -256.6, "LDA": -329.3, "one-shot HSE06": -216.1}, {"member": "n = 10", "note": "Some of its molecules are on no cation, and its levels depend on how those are turned, so they aren't compared.", "r²SCAN+rVV10": -289.4, "r²SCAN": -304.8, "PBEsol": -366.3, "LDA": -495.6, "one-shot HSE06": -296.0}], "agreement": {"margin": 3.0, "all methods": {"on_each_member's_sign": {"agree": 3, "disagree": 0, "too_close_to_tell": 1}, "on_each_pair's_order": {"agree": 6, "disagree": 0}}, "r²SCAN against r²SCAN+rVV10": {"on_each_member's_sign": {"agree": 4, "disagree": 0}, "on_each_pair's_order": {"agree": 6, "disagree": 0}, "mean_difference": -45.9, "mean_absolute_difference_as_percent_of_the_mean_size": 30.2, "mean_absolute_difference_in_changes_between_members_as_percent_of_their_mean_size": 14.3}, "PBEsol against r²SCAN+rVV10": {"on_each_member's_sign": {"agree": 4, "disagree": 0}, "on_each_pair's_order": {"agree": 6, "disagree": 0}, "mean_difference": -91.6, "mean_absolute_difference_as_percent_of_the_mean_size": 60.3, "mean_absolute_difference_in_changes_between_members_as_percent_of_their_mean_size": 7.0}, "LDA against r²SCAN+rVV10": {"on_each_member's_sign": {"agree": 4, "disagree": 0}, "on_each_pair's_order": {"agree": 6, "disagree": 0}, "mean_difference": -131.0, "mean_absolute_difference_as_percent_of_the_mean_size": 86.0, "mean_absolute_difference_in_changes_between_members_as_percent_of_their_mean_size": 35.0}, "one-shot HSE06 against r²SCAN+rVV10": {"on_each_member's_sign": {"agree": 3, "disagree": 0, "too_close_to_tell": 1}, "on_each_pair's_order": {"agree": 6, "disagree": 0}, "mean_difference": -71.4, "mean_absolute_difference_as_percent_of_the_mean_size": 47.0, "mean_absolute_difference_in_changes_between_members_as_percent_of_their_mean_size": 30.4}}}, {"quantity": "the film's gap, in eV", "methods_and_checks": ["Single points, in VASP unless another code is named, on r²SCAN+rVV10 structures that the learned potential PET-MAD searched, at 0 K with static nuclei. One-shot HSE06 is HSE06's energy and levels on r²SCAN+rVV10's orbitals, without self-consistency. The crystals' ionisation energies in HSE06, one-shot or self-consistent, against 9 from photoemission on oxides and GaN: 7% off on average (our mark is 10%), and 3 are too large in size; the changes between them are 71% off (mark 50%), and 24 of 27 go the right way. This missed our marks. A search with twice the effort, from another seed, found a lower form, by over 0.02 J/m², in 3 of 34 films with an ending or moved ions that keep their phase. The largest gain was 0.09 J/m², or 8% of their mean surface energy. The records give the forms so found, but a film with no such start may have missed as much. With hydrogen on the faces, the levels depend on which of several nearly tied arrangements is lowest. In 33 of our first 94 watered films with several forms, those within 0.1 eV of each other differed by over 0.5 eV in the vacuum's step, and by up to 1.9 eV, or 30% of an ionisation energy. One-shot gaps are wider than self-consistent ones by 10% in TiO2, 32% in CeO2, and within 5% of them in our other compounds that had both."], "members": [{"member": "n = 2", "r²SCAN+rVV10": 2.82, "one-shot HSE06": 4.33}, {"member": "n = 4", "r²SCAN+rVV10": 2.84, "one-shot HSE06": 4.34}, {"member": "n = 7", "note": "Some of its molecules are on no cation, and its levels depend on how those are turned, so they aren't compared."}, {"member": "n = 10", "note": "Some of its molecules are on no cation, and its levels depend on how those are turned, so they aren't compared."}], "agreement": {"margin": 0.05, "one-shot HSE06 against r²SCAN+rVV10": {"on_each_member's_sign": {"agree": 2, "disagree": 0}, "on_each_pair's_order": {"agree": 0, "disagree": 0, "too_close_to_tell": 1}, "mean_difference": 1.51, "mean_absolute_difference_as_percent_of_the_mean_size": 53.2, "mean_absolute_difference_in_changes_between_members_as_percent_of_their_mean_size": null}}}, {"quantity": "the crystal's ionisation energy through the film's faces, as their mean, in eV", "methods_and_checks": ["Single points, in VASP unless another code is named, on r²SCAN+rVV10 structures that the learned potential PET-MAD searched, at 0 K with static nuclei. One-shot HSE06 is HSE06's energy and levels on r²SCAN+rVV10's orbitals, without self-consistency. The crystals' ionisation energies in HSE06, one-shot or self-consistent, against 9 from photoemission on oxides and GaN: 7% off on average (our mark is 10%), and 3 are too large in size; the changes between them are 71% off (mark 50%), and 24 of 27 go the right way. This missed our marks. A search with twice the effort, from another seed, found a lower form, by over 0.02 J/m², in 3 of 34 films with an ending or moved ions that keep their phase. The largest gain was 0.09 J/m², or 8% of their mean surface energy. The records give the forms so found, but a film with no such start may have missed as much. With hydrogen on the faces, the levels depend on which of several nearly tied arrangements is lowest. In 33 of our first 94 watered films with several forms, those within 0.1 eV of each other differed by over 0.5 eV in the vacuum's step, and by up to 1.9 eV, or 30% of an ionisation energy. One-shot gaps are wider than self-consistent ones by 10% in TiO2, 32% in CeO2, and within 5% of them in our other compounds that had both."], "members": [{"member": "n = 2", "r²SCAN+rVV10": 7.05, "one-shot HSE06": 7.75}, {"member": "n = 4", "r²SCAN+rVV10": 6.69, "one-shot HSE06": 7.38}, {"member": "n = 7", "note": "Some of its molecules are on no cation, and its levels depend on how those are turned, so they aren't compared."}, {"member": "n = 10", "note": "Some of its molecules are on no cation, and its levels depend on how those are turned, so they aren't compared."}], "agreement": {"margin": 0.05, "one-shot HSE06 against r²SCAN+rVV10": {"on_each_member's_sign": {"agree": 2, "disagree": 0}, "on_each_pair's_order": {"agree": 1, "disagree": 0}, "mean_difference": 0.695, "mean_absolute_difference_as_percent_of_the_mean_size": 10.1, "mean_absolute_difference_in_changes_between_members_as_percent_of_their_mean_size": 2.8}}}, {"quantity": "the energy of the change from the bare film, against free H2O at 0 K, in eV for each (H2O taken up)", "methods_and_checks": ["Single points, in VASP unless another code is named, on r²SCAN+rVV10 structures that the learned potential PET-MAD searched, at 0 K with static nuclei. One-shot HSE06 is HSE06's energy and levels on r²SCAN+rVV10's orbitals, without self-consistency. r²SCAN+rVV10's adsorption energies of water, with no vibrations, against 10 heats measured on oxides' powders: 39% off on average (our mark is 25%), and 10 are too large in size; the changes between them are 59% off (mark 50%), and 26 of 33 go the right way. This missed our marks. r²SCAN+rVV10's adsorption energies of water and ammonia, with no vibrations, against 6 from thermal desorption off single faces of TiO2 and MgO: 24% off on average (our mark is 25%), and 5 are too large in size; the changes between them are 40% off (mark 50%), and 6 of 6 go the right way. This met our marks. r²SCAN+rVV10's surface energies with water, against 7 measured on powders: 62% off on average (our mark is 25%), and 0 are too large in size; the changes between them are 92% off (mark 50%), and 13 of 17 go the right way. This missed our marks. A search with twice the effort, from another seed, found a lower form, by over 0.02 J/m², in 3 of 34 films with an ending or moved ions that keep their phase. The largest gain was 0.09 J/m², or 8% of their mean surface energy. The records give the forms so found, but a film with no such start may have missed as much."], "members": [{"member": "n = 2", "r²SCAN+rVV10": -1.023, "r²SCAN": -0.913, "PBEsol": -0.801, "LDA": -1.103, "one-shot HSE06": -0.806}, {"member": "n = 4", "r²SCAN+rVV10": -1.108, "r²SCAN": -0.977, "PBEsol": -0.933, "LDA": -1.299, "one-shot HSE06": -0.824}, {"member": "n = 7", "note": "Some of its molecules are on no cation, and its levels depend on how those are turned, so they aren't compared.", "r²SCAN+rVV10": -0.998, "r²SCAN": -0.869, "PBEsol": -0.886, "LDA": -1.252, "one-shot HSE06": -0.729}, {"member": "n = 10", "note": "Some of its molecules are on no cation, and its levels depend on how those are turned, so they aren't compared.", "r²SCAN+rVV10": -0.891, "r²SCAN": -0.771, "PBEsol": -0.796, "LDA": -1.143, "one-shot HSE06": -0.638}], "agreement": {"margin": 0.03, "all methods": {"on_each_member's_sign": {"agree": 4, "disagree": 0}, "on_each_pair's_order": {"agree": 3, "disagree": 2, "too_close_to_tell": 1}}, "r²SCAN against r²SCAN+rVV10": {"on_each_member's_sign": {"agree": 4, "disagree": 0}, "on_each_pair's_order": {"agree": 5, "disagree": 0, "too_close_to_tell": 1}, "mean_difference": 0.122, "mean_absolute_difference_as_percent_of_the_mean_size": 12.2, "mean_absolute_difference_in_changes_between_members_as_percent_of_their_mean_size": 10.7}, "PBEsol against r²SCAN+rVV10": {"on_each_member's_sign": {"agree": 4, "disagree": 0}, "on_each_pair's_order": {"agree": 4, "disagree": 0, "too_close_to_tell": 2}, "mean_difference": 0.151, "mean_absolute_difference_as_percent_of_the_mean_size": 15.0, "mean_absolute_difference_in_changes_between_members_as_percent_of_their_mean_size": 65.7}, "LDA against r²SCAN+rVV10": {"on_each_member's_sign": {"agree": 4, "disagree": 0}, "on_each_pair's_order": {"agree": 4, "disagree": 1, "too_close_to_tell": 1}, "mean_difference": -0.194, "mean_absolute_difference_as_percent_of_the_mean_size": 19.3, "mean_absolute_difference_in_changes_between_members_as_percent_of_their_mean_size": 86.2}, "one-shot HSE06 against r²SCAN+rVV10": {"on_each_member's_sign": {"agree": 4, "disagree": 0}, "on_each_pair's_order": {"agree": 4, "disagree": 0, "too_close_to_tell": 2}, "mean_difference": 0.256, "mean_absolute_difference_as_percent_of_the_mean_size": 25.4, "mean_absolute_difference_in_changes_between_members_as_percent_of_their_mean_size": 32.1}}}, {"quantity": "the mean surface stress, in N/m", "methods_and_checks": ["Single points, in VASP unless another code is named, on r²SCAN+rVV10 structures that the learned potential PET-MAD searched, at 0 K with static nuclei. One-shot HSE06 is HSE06's energy and levels on r²SCAN+rVV10's orbitals, without self-consistency. It hasn't been checked against measurements. A search with twice the effort, from another seed, found a lower form, by over 0.02 J/m², in 3 of 34 films with an ending or moved ions that keep their phase. The largest gain was 0.09 J/m², or 8% of their mean surface energy. The records give the forms so found, but a film with no such start may have missed as much."], "members": [{"member": "n = 2", "r²SCAN+rVV10": 1.53}, {"member": "n = 4", "r²SCAN+rVV10": 0.92}, {"member": "n = 7", "note": "Some of its molecules are on no cation, and its levels depend on how those are turned, so they aren't compared.", "r²SCAN+rVV10": 0.48}, {"member": "n = 10", "note": "Some of its molecules are on no cation, and its levels depend on how those are turned, so they aren't compared.", "r²SCAN+rVV10": 0.74}]}]}